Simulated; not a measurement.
{"formula": "C6H18O6OsP3S6", "space_group": "C2/c", "property": "orbital make-up of the electronic states", "method": {"name": "r²SCAN+rVV10, with Löwdin's projections of the states", "program": "our DFT code", "known_error": "In our tests on 61 crystals, our DFT code and VASP agreed within 0.05 eV on a centre and 1 point on a share nine times in ten, but another choice of orbitals often changes a share by 10 to 60% of itself, and typically moves a centre by 0.1 eV, or by 0.3 for an early metal's d and 0.7 for a metal's p."}, "notes": ["Our DFT code projects the states on free atoms' orbitals, made orthogonal by Löwdin's method, and our own script averages over energy, so counts and shares are approximate.", "A shell's centre is the mean energy of the middle 80% of its filled states, over all its element's atoms, and its marks are the means around their 10% and 90% points. Its count includes its share of the bonds, so a formally empty shell has one too.", "What a shell has below the lowest energy that is counted, as in the 2s bands of N, O and F, is left out, so its count can be short.", "Energies are from the valence-band top, and states are counted down to −12 eV. A shell may have gaps between its marks, so its centre is a mean and needn't be a level. Weight in a distant band can pull a mark far out, and the centre too.", "The shares of the highest filled and the lowest empty state are means over any states that are degenerate with them. Those within 0.3 eV can differ, since a flatter band nearby can outweigh that state.", "The rest of the states lies in shells that aren't named, such as most elements' outer s, or in no orbital, as between the atoms. Most metals' empty p shells aren't projected on, so their neighbours' counts and shares take in part of that weight.", "These states are calculated without spin–orbit coupling, which would split Os 5d.", "The remaining notes are on the crystal's structure and ground state.", "Without a U, the gap in r²SCAN+rVV10 of a compound with moments on an open d shell can be several times too narrow.", "The magnetic orders were compared without spin–orbit coupling, which is strong on Os, and can change which is lowest.", "r²SCAN+rVV10 can choose the wrong magnetic order, or give one to a crystal that really has none."], "caution": "The crystal's structure or ground state is in some doubt; see the notes after the results.", "structure": {"cell": {"a": 13.821, "b": 11.011, "c": 12.541, "beta": 96.17}, "sites": [["Os", "4e", 0, 0.1589, 0.25], ["H", "8f", 0.0847, 0.1351, 0.9932], ["H", "8f", 0.0799, 0.4002, 0.4527], ["H", "8f", 0.0818, 0.1969, 0.8609], ["H", "8f", 0.1073, 0.2985, 0.6627], ["H", "8f", 0.1002, 0.4457, 0.992], ["H", "8f", 0.1618, 0.2599, 0.9687], ["H", "8f", 0.181, 0.4815, 0.4098], ["H", "8f", 0.2087, 0.3039, 0.764], ["H", "8f", 0.2225, 0.2388, 0.6358], ["C", "8f", 0.1059, 0.4885, 0.4284], ["C", "8f", 0.1277, 0.1773, 0.9353], ["C", "8f", 0.1858, 0.3087, 0.6781], ["P", "4e", 0, 0.4374, 0.25], ["P", "8f", 0.1836, 0.0252, 0.3519], ["O", "8f", 0.046, 0.4666, 0.8347], ["O", "8f", 0.2066, 0.0977, 0.915], ["O", "8f", 0.2076, 0.4273, 0.6377], ["S", "8f", 0.0949, 0.3204, 0.1932], ["S", "8f", 0.0904, 0.1316, 0.4225], ["S", "8f", 0.1203, 0.0059, 0.2021]], "relaxed_in": "r²SCAN+rVV10", "starting_structure": "a measured one from the Crystallography Open Database"}, "values": {"filled_shells": {"Os 5d": {"electrons_per_atom": 6.7, "centre_eV": -2.25, "lower_mark_eV": -5.4, "upper_mark_eV": -0.1}, "H 1s": {"electrons_per_atom": 0.6, "centre_eV": -6.32, "lower_mark_eV": -9.3, "upper_mark_eV": -3.7}, "C 2p": {"electrons_per_atom": 3.0, "centre_eV": -6.93, "lower_mark_eV": -9.3, "upper_mark_eV": -4.3}, "P 3p": {"electrons_per_atom": 1.3, "centre_eV": -6.77, "lower_mark_eV": -9.1, "upper_mark_eV": -3.5}, "O 2p": {"electrons_per_atom": 4.3, "centre_eV": -6.05, "lower_mark_eV": -9.3, "upper_mark_eV": -3.4}, "S 3p": {"electrons_per_atom": 4.5, "centre_eV": -3.45, "lower_mark_eV": -6.6, "upper_mark_eV": -1.5}}, "shares_within_0.3_eV_of_the_valence_band_top_percent": {"Os 5d": 63, "S 3p": 27, "O 2p": 2, "P 3p": 1, "the rest": 5}, "shares_within_0.3_eV_of_the_conduction_band_bottom_percent": {"Os 5d": 68, "S 3p": 22, "P 3p": 3, "O 2p": 2, "H 1s": 1, "the rest": 5}, "shares_of_the_highest_filled_state_percent": {"Os 5d": 63, "S 3p": 28, "O 2p": 2, "P 3p": 2, "the rest": 5}, "shares_of_the_lowest_empty_state_percent": {"Os 5d": 68, "S 3p": 21, "P 3p": 3, "O 2p": 2, "H 1s": 1, "the rest": 5}, "other_spins_edge_below_the_valence_band_top_eV": 0.25, "other_spins_edge_above_the_conduction_band_bottom_eV": 1.8, "top_and_bottom_have_opposite_spins": false}, "ground_state": {"method": "r²SCAN+rVV10", "program": "our DFT code", "energy_above_hull_meV_per_atom": 163, "magnetic_order": "ferromagnetic", "kind_of_order_is_decided_in_this_method": false}, "notes_on_the_results": {"notes": ["The remaining notes are on the crystal's structure and ground state.", "Its volume ends 7% smaller than in the measured structure from which it began. The calculation leaves out thermal and zero-point expansion.", "The magnetic order is undecided, since the lowest states are too close to rank with confidence. The spins lie 7.2 Å or more apart and hardly couple, so they would be paramagnetic at all but the lowest temperatures."]}, "run_times": {"this_property": ["Our DFT code, r²SCAN+rVV10 single point with density of states (80 atoms, 48 k-points, 245-point k-mesh for the density of states, spin-polarised): 12 min on 16 vCPUs (Intel Xeon)."]}}